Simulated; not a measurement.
{"guest": "Ag", "face": "hexagonal MoSi₂(10-11)", "about": "Ag in place of Si, from the face inwards. That bears on whether it gathers at the face of a growing film of MoSi2, or is buried in it. The face was cut from the crystal with a = 4.61, c = 6.60 Å, with Si outermost.", "method": "Plane-wave PAW DFT in VASP 6.6.1, with its usual datasets at 450 eV. rev-vdW-DF2 made the structures, from the proposals of the learned potential PET-MAD. RPBE, BEEF-vdW and r²SCAN+rVV10 are single points on those, with all lengths scaled to each one's own lattice. The face is an ideal one, in a small cell with no other defect, and energies are electronic unless they say otherwise. The slab is Mo18Si40, 10.2 Å thick with its lowest 18 atoms held, in a cell of 0.71 nm² by 23.8 Å. Its k-mesh is 3×3 for structures and 4×4 shifted for energies, which are extrapolated from a Gaussian smearing of 0.2 eV, and have a dipole correction. The slab's runs have no spin, and each state was tested for a magnet from one start in rev-vdW-DF2. Against rev-vdW-DF2's, lengths are +0.5% in RPBE, +0.0% in BEEF-vdW, -0.5% in r²SCAN+rVV10. The guest is counted from solid Ag, and the atom that it replaces from solid Si, which needn't be in equilibrium with this compound.", "search": "One Si atom was replaced in each of 4 of its planes. At each site, PET-MAD relaxed 32 starts up to 1.5 Å off the site, and DFT the lowest one or two that stayed within 2.4 Å of it and left the other atoms on theirs. Any structure in which whole planes of the film had slid was set aside, even if lower, since these values are for the unfaulted film. The guest may be lower between the atoms, on top of the face, or where a neighbour has filled the site, none of which is sought here, and nor is any barrier.", "known_errors": ["Our check against measurements, mostly quoted ones, had only lone atoms in pure metals, with no halogen and only two on a lattice site. It added the interstitials' zero-point energies. For the deepest H's energy against the enthalpy of solution in the bulk, in 14 cases (H), rev-vdW-DF2 was off by a mean 0.11 eV (24% of their mean size), and by 21% in the changes between them, which met our mark. The first figure is 42% in RPBE, 52% in BEEF-vdW and 23% in r²SCAN+rVV10. For the face's state against the deepest, beside the enthalpy of segregation, in 15 cases (C, S, Si and H), rev-vdW-DF2 was off by a mean 0.29 eV (23% of their mean size), and by 56% in the changes between them, which missed our mark. The first figure is 25% in RPBE, 25% in BEEF-vdW and 30% in r²SCAN+rVV10. Those on a lattice site were off by 0.70 eV (50%) and 0.75 eV (79%), against measurements that we had marked beforehand as weak.", "In random samples, the differences between a case's states and tops moved by a mean 0.01 eV (1% of their mean size) and at most 0.10 eV, in 174 cases, with two more k-points each way in rev-vdW-DF2. Lone atoms' formation energies then moved by a mean 0.01 eV (1% of their mean size) and at most 0.14 eV, in 171 cases. The Bader charges' grid wasn't tested.", "Our DFT code, a second code with its own datasets, differed on the energies between states and tops by a mean 0.02 eV (1% of their mean size) and at most 0.14 eV, in 122 cases, and in r²SCAN+rVV10 by a mean 0.02 eV (1% of their mean size) and at most 0.15 eV, in 122 cases. It didn't repeat the formation energies.", "On lattice sites, a larger slab moved those differences in rev-vdW-DF2 by a mean 0.11 eV (13% of their mean size) and at most 0.53 eV, in 18 cases, and the formation energies by a mean 0.09 eV (5% of their mean size) and at most 0.59 eV, in 20 cases.", "Between the atoms, a larger slab moved those differences in rev-vdW-DF2 by a mean 0.08 eV (4% of their mean size) and at most 0.37 eV, in 9 cases, and the formation energies by a mean 0.05 eV (4% of their mean size) and at most 0.20 eV, in 9 cases.", "With three times the starts, on the same potential, 1 of 119 states and 1 of 15 tops were new or over 0.05 eV lower."], "sites": [{"site_under_the_outermost_atoms_Å": 0.0, "the_guest_lies": "in the site", "formation_energy_eV": {"rev-vdW-DF2": 1.06, "RPBE": 0.89, "BEEF-vdW": 0.91, "r²SCAN+rVV10": 1.16, "range": "0.27 eV, 27% of their mean size", "signs": "agree"}, "energy_over_that_at_4.5_Å_eV": {"rev-vdW-DF2": -1.36, "RPBE": -1.7, "BEEF-vdW": -1.83, "r²SCAN+rVV10": -1.55, "range": "0.47 eV, 29% of their mean size", "signs": "agree"}, "in_rev-vdW-DF2": {"move_off_the_site_Å": 0.42, "height_over_the_clean_face's_outermost_atoms_Å": 0.39, "nearest_neighbours_Å": {"Si": [2.56, 2.91, 3.05], "Mo": [2.81, 2.96, 3.12]}, "bader_charge_e": -0.09, "largest_move_of_a_film_atom_Å": 0.23, "it_and_its_neighbours_Å": "Ag 0.00 0.00 0.39; Si -2.48 -0.56 0.08; Mo 1.32 -1.87 -1.24; Si 1.32 0.59 -2.14; Mo -1.15 -0.11 -2.33; Si -1.11 -2.52 -0.92; Mo -0.03 2.65 -1.25"}}, {"site_under_the_outermost_atoms_Å": 0.6, "the_guest_lies": "in the site", "formation_energy_eV": {"rev-vdW-DF2": 0.92, "RPBE": 0.81, "BEEF-vdW": 0.86, "r²SCAN+rVV10": 1.03, "range": "0.22 eV, 24% of their mean size", "signs": "agree"}, "energy_over_that_at_4.5_Å_eV": {"rev-vdW-DF2": -1.5, "RPBE": -1.78, "BEEF-vdW": -1.88, "r²SCAN+rVV10": -1.67, "range": "0.38 eV, 22% of their mean size", "signs": "agree"}, "in_rev-vdW-DF2": {"move_off_the_site_Å": 0.52, "height_over_the_clean_face's_outermost_atoms_Å": -0.06, "nearest_neighbours_Å": {"Si": [2.56, 2.75, 2.97], "Mo": [2.83, 2.91, 3.05]}, "bader_charge_e": -0.15, "largest_move_of_a_film_atom_Å": 0.15, "it_and_its_neighbours_Å": "Ag 0.00 0.00 -0.06; Si 2.54 -0.31 0.00; Si -1.72 0.71 -2.08; Mo -1.92 -1.72 -1.23; Mo 1.36 -2.01 -1.68; Si 1.29 0.49 -2.69; Mo 0.00 2.55 -1.73"}}, {"site_under_the_outermost_atoms_Å": 2.7, "the_guest_lies": "in the site", "formation_energy_eV": {"rev-vdW-DF2": 2.22, "RPBE": 2.37, "BEEF-vdW": 2.51, "r²SCAN+rVV10": 2.47, "range": "0.29 eV, 12% of their mean size", "signs": "agree"}, "energy_over_that_at_4.5_Å_eV": {"rev-vdW-DF2": -0.2, "RPBE": -0.22, "BEEF-vdW": -0.23, "r²SCAN+rVV10": -0.24, "range": "0.04 eV, 18% of their mean size", "signs": "agree"}, "in_rev-vdW-DF2": {"move_off_the_site_Å": 0.06, "height_over_the_clean_face's_outermost_atoms_Å": -2.68, "nearest_neighbours_Å": {"Si": [2.61, 2.61, 2.64, 2.68, 2.73, 2.93, 3.14, 3.17], "Mo": [2.66, 2.73, 2.74, 2.78, 2.87]}, "bader_charge_e": -0.43, "largest_move_of_a_film_atom_Å": 0.19, "it_and_its_neighbours_Å": "Ag 0.00 0.00 -2.68; Si -1.81 -1.76 -3.33; Si -0.02 2.27 -3.97; Si -1.46 -0.50 -0.55; Mo 2.56 -0.60 -2.34; Si 1.11 1.61 -0.85; Si 1.29 -2.04 -3.95; Mo -1.41 2.04 -1.54; Mo -1.85 0.61 -4.61; Mo -0.02 -2.57 -1.61; Mo 1.37 0.35 -5.17; Si 1.15 -0.77 -0.10; Si 2.42 1.87 -3.41; Si -3.12 0.23 -2.22"}}, {"site_under_the_outermost_atoms_Å": 4.5, "the_guest_lies": "in the site", "formation_energy_eV": {"rev-vdW-DF2": 2.42, "RPBE": 2.59, "BEEF-vdW": 2.74, "r²SCAN+rVV10": 2.71, "range": "0.32 eV, 12% of their mean size", "signs": "agree"}, "in_rev-vdW-DF2": {"move_off_the_site_Å": 0.03, "height_over_the_clean_face's_outermost_atoms_Å": -4.53, "nearest_neighbours_Å": {"Si": [2.55, 2.59, 2.62, 2.65, 2.68, 3.11], "Mo": [2.68, 2.7, 2.75, 2.76, 2.77]}, "bader_charge_e": -0.46, "largest_move_of_a_film_atom_Å": 0.17, "it_and_its_neighbours_Å": "Ag 0.00 0.00 -4.53; Si -1.12 -1.54 -6.23; Si 1.05 0.32 -2.18; Si -0.07 -2.37 -3.40; Si -1.35 1.99 -3.43; Mo 2.57 0.77 -4.53; Si 1.34 0.45 -6.81; Mo -2.58 0.49 -5.15; Mo -1.48 -0.43 -2.25; Mo 1.39 -2.07 -5.70; Mo 0.02 2.50 -5.72; Si 2.37 -1.63 -3.35"}}], "run_times": ["rev-vdW-DF2 single points on a crystal at several volumes in VASP, 3 runs (1 to 9 atoms): 347 to 502 s each on 16 vCPUs (AMD EPYC, Intel Xeon).", "RPBE single points on a crystal at several volumes in VASP, 3 runs (1 to 9 atoms): 23 to 166 s each on 16 vCPUs (AMD EPYC, Intel Xeon).", "BEEF-vdW single points on a crystal at several volumes in VASP, 3 runs (1 to 9 atoms): 395 to 733 s each on 16 vCPUs (AMD EPYC).", "r²SCAN+rVV10 single points on a crystal at several volumes in VASP, 3 runs (1 to 9 atoms): 118 to 584 s each on 16 vCPUs (AMD EPYC).", "a search with the learned potential PET-MAD, 5 runs (58 atoms): 49 to 73 s each on 16 vCPUs (AMD EPYC).", "rev-vdW-DF2 relaxation of a slab in VASP, with the learned potential PET-MAD choosing the steps, 6 runs (58 atoms): 465 to 877 s each on 16 vCPUs (AMD EPYC, Intel Xeon).", "rev-vdW-DF2 single point on a slab in VASP, with Bader's charges by critic2, 5 runs (58 atoms): 376 to 491 s each on 16 vCPUs (AMD EPYC, Intel Xeon).", "RPBE, BEEF-vdW and r²SCAN+rVV10 single points on a slab in VASP, 5 runs (58 atoms): 1,576 to 2,677 s each on 16 vCPUs (AMD EPYC, Intel Xeon).", "rev-vdW-DF2 test for spin in VASP, 5 runs (58 atoms): 672 to 1,713 s each on 16 vCPUs (AMD EPYC)."]}